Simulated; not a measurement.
{"formula": "BaAg2ThBr8", "space_group": "P-1", "property": "Bader charges", "method": {"name": "r²SCAN+rVV10, with Bader's analysis of the density", "program": "our DFT code", "known_error": "In our tests on over 100 crystals, our DFT code's and VASP's mean charges of an element differed by 0.01 e in the median, and by about 0.3 e at most, in perchlorates, where our DFT code's match a calculation with all the electrons."}, "notes": ["Sites are numbered by element in the order of the structure's list, and are given only where an element's atoms differ by 0.05 e or more.", "A Bader charge is not an oxidation state: in a salt it's usually smaller, and in an alloy it also counts how the atoms share the space.", "Our own script averages the atoms' charges, and gives any maximum of the density on a bond between two like atoms of a non-metal or metalloid to those atoms.", "The values leave out spin–orbit coupling.", "The remaining notes are on the crystal's structure and ground state.", "r²SCAN+rVV10 puts Cu's and Ag's filled d levels too high, so such a compound's gap is typically 1 to 2 eV too narrow, and can close."], "values": {"mean_charges_e": {"Ag": 0.48, "Ba": 1.59, "Th": 2.45, "Br": -0.63}, "charges_of_unlike_sites_e": {"Br1": -0.67, "Br2": -0.66, "Br3": -0.56, "Br4": -0.61}, "mean_basin_volumes_Å3": {"Ag": 23.0, "Ba": 29.0, "Th": 21.1, "Br": 38.1}}, "structure": {"cell": {"a": 6.62, "b": 7.017, "c": 9.456, "alpha": 69.06, "beta": 90.68, "gamma": 79.51}, "sites": [["Ag", "2i", 0.4723, 0.7085, 0.8089], ["Ba", "1a", 0, 0, 0], ["Th", "1b", 0, 0, 0.5], ["Br", "2i", 0.0781, 0.2834, 0.2064], ["Br", "2i", 0.1253, 0.2354, 0.6614], ["Br", "2i", 0.3963, 0.7527, 0.5271], ["Br", "2i", 0.457, 0.7319, 0.0765]], "relaxed_in": "r²SCAN+rVV10", "starting_structure": "a calculated one from the Alexandria database"}, "ground_state": {"method": "r²SCAN+rVV10", "program": "our DFT code", "energy_above_hull_meV_per_atom": 83, "magnetic_order": "none"}, "run_times": {"this_property": ["Our DFT code, r²SCAN+rVV10 single point with Bader charges (12 atoms, 120 k-points): 24 s on 16 vCPUs (Intel Xeon)."]}}